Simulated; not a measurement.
{"formula": "VNi15Cu4", "space_group": "P4/mmm", "property": "orbital make-up of the electronic states", "method": {"name": "r²SCAN, with Löwdin's projections of the states", "program": "our DFT code", "known_error": "In our tests on 61 crystals, our DFT code and VASP agreed within 0.05 eV on a centre and 1 point on a share nine times in ten, but another choice of orbitals often changes a share by 10 to 60% of itself, and typically moves a centre by 0.1 eV, or by 0.3 for an early metal's d and 0.7 for a metal's p."}, "notes": ["Our DFT code projects the states on free atoms' orbitals, made orthogonal by Löwdin's method, and our own script averages over energy, so counts and shares are approximate.", "A shell's centre is the mean energy of the middle 80% of its filled states, over all its element's atoms, and its marks are the means around their 10% and 90% points. Its count includes its share of the bonds, so a formally empty shell has one too.", "Energies are from the Fermi level, and states are counted down to −12 eV, or −17 for V 3d. A shell may have gaps between its marks, so its centre is a mean and needn't be a level. Weight in a distant band can pull a mark far out, and the centre too.", "Densities of states are of both spins, and are converged to about 5%, except beside narrow peaks and in dips. Those at the Fermi level are averaged over about 0.1 eV, so beside a steep edge they take in its tail.", "The rest of the states lies in shells that aren't named, such as most elements' outer s, or in no orbital, as between the atoms. Most metals' empty p shells aren't projected on, so their neighbours' counts and shares take in part of that weight.", "The remaining notes are on the crystal's structure and ground state.", "r²SCAN can give a metal moments that are too large, or that the real one lacks, and can choose the wrong order."], "caution": "The crystal's structure or ground state is in some doubt; see the notes after the results.", "structure": {"cell": {"a": 3.506, "c": 17.447}, "sites": [["V", "1a", 0, 0, 0], ["Ni", "1c", 0.5, 0.5, 0], ["Ni", "2e", 0, 0.5, 0.5], ["Ni", "2h", 0.5, 0.5, 0.2003], ["Ni", "2h", 0.5, 0.5, 0.4003], ["Ni", "4i", 0, 0.5, 0.0991], ["Ni", "4i", 0, 0.5, 0.3003], ["Cu", "2g", 0, 0, 0.2009], ["Cu", "2g", 0, 0, 0.4001]], "relaxed_in": "r²SCAN", "starting_structure": "a calculated one from the Alexandria database"}, "values": {"filled_shells": {"V 3d": {"electrons_per_atom": 3.9, "centre_eV": -2.81, "lower_mark_eV": -4.8, "upper_mark_eV": -0.7}, "Ni 3d": {"electrons_per_atom": 8.8, "centre_eV": -2.04, "lower_mark_eV": -4.1, "upper_mark_eV": -0.6}, "Cu 3d": {"electrons_per_atom": 9.7, "centre_eV": -3.05, "lower_mark_eV": -4.5, "upper_mark_eV": -1.2}}, "states_at_the_fermi_level_per_eV_per_atom": 0.8, "mean_states_per_eV_per_atom_in_ranges_from_the_fermi_level": {"−1.5 to 0 eV": 1.98, "−0.3 to 0 eV": 1.02, "0 to 0.3 eV": 0.8, "0 to 1.5 eV": 0.65}, "shares_at_the_fermi_level_percent": {"Ni 3d": 76, "Cu 3d": 6, "V 3d": 5, "the rest": 13}, "states_at_the_fermi_level_per_eV_per_atom_of_its_element": {"V 3d": 0.82, "Ni 3d": 0.81, "Cu 3d": 0.25}}, "ground_state": {"method": "r²SCAN", "program": "our DFT code", "energy_above_hull_meV_per_atom": 40, "magnetic_order": "ferromagnetic", "kind_of_order_is_decided_in_this_method": false}, "notes_on_the_results": {"notes": ["Within 1.5 eV of the Fermi level the density of states, per eV and atom and averaged over about 0.1 eV, is highest (2.86) at −0.90 eV. Within 1.5 eV of the Fermi level it is lowest (0.36) at +1.35 eV.", "The remaining notes are on the crystal's structure and ground state.", "The magnetic order is undecided, since the lowest states are too close to rank with confidence."]}, "run_times": {"this_property": ["Our DFT code, r²SCAN single point with density of states (20 atoms, 300 k-points, 1,444-point k-mesh for the density of states, spin-polarised): 4.2 min on 16 vCPUs (Intel Xeon)."]}}